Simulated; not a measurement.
{"material": "amorphous SiO₂/largely crystalline HfO₂ with an oxide layer of 75% Y and 25% W", "family": "dipole layers between amorphous silica and largely crystalline hafnia", "design": {"dopant": "Y", "codopant": "W", "share": 25}, "added_cations_1e14_per_cm2": {"W": 1.81, "Y": 5.44}, "method": "Learned potentials made this structure. NEP89 quenched the two films, and PET-MAD relaxed them, and then, with every mass set to 25 u, melted the middle of the stack at 5000 K, held it at 3200 K for 4.5 ps, cooled it to 1400 K in 9 ps and then to 100 K, and relaxed it. r²SCAN at 500 eV (PAW, Γ point, dipole correction) then relaxed it for up to 12 steps, towards 0.12 eV/Å. Atoms tagged 0 stayed where the potentials put them, and those tagged 2 moved as one body. The undoped stacks' and crystalline oxides' values were calculated beforehand in the DFT code, with the same PAW files. A threshold shift is the vacuum step of a blank, which is the same stack with a layer of HfO₂, less this stack's.", "check_against_measurements": "This method missed its check: for six elements, differences between mean shifts were 0.32 V off, where 0.25 was allowed and predicting no change gives 0.44. That supports a large change's direction, and not its size. The other quantities are unchecked. No measured shift was compared for W. Measured with Y alone, in other stacks: −0.14 V for 0.1 nm of its oxide, and −0.22 V for 0.7 nm (Zheng et al., IEEE Transactions on Electron Devices, 2022).", "limits": "There is no silicon channel, gate metal or fixed charge, and the layer was put at the interface by hand. The potentials have no explicit long-range electrostatics. PET-MAD's energies favour large dipoles more than r²SCAN's do, so it probably exaggerates differences between layers. The slab's free faces can set its gap. The melt's height is fixed by an assumed volume for each oxide, which the added thickness mostly repeats.", "note": "This is one small glass. Its step scatters from glass to glass by 0.6 to 1.2 V, depending on the layer, so only the mean of many is a prediction. A state's shares are as the DFT code divides it among the atoms, and another division would give other shares.", "zero_of_the_shifts": "The blank only adds HfO₂ to HfO₂, which should shift nothing, yet its vacuum step lies 0.26 ± 0.05 V from that of the stack with no layer, for an unknown cause. So the zero of these shifts is unsure by about that much, and those from the blank were mostly more negative than the measured ones.", "threshold_shift_of_all_cells_V": {"mean": -0.401, "standard_error": 0.072, "cells": 128, "mean_from_the_stack_with_no_layer": -0.137}, "r2SCAN": {"vacuum_step_hafnia_less_silica_eV": -0.625, "slab_gap_eV": 3.579, "highest_filled_state_shares": {"O": 0.95, "Si": 0.0, "Hf": 0.04, "W": 0.0, "Y": 0.0}, "lowest_empty_state_shares": {"O": 0.38, "Si": 0.0, "Hf": 0.04, "W": 0.54, "Y": 0.03}, "threshold_shift_V": -0.983, "largest_force_left_eV_per_angstrom": 0.341, "dopants": {"W": {"effective_coordination_number": 4.92, "oxygen_bond_angstrom": 1.863, "share_of_its_oxygens_on_Si": 0.09, "share_of_its_oxygens_on_Hf": 0.73}, "Y": {"effective_coordination_number": 5.36, "oxygen_bond_angstrom": 2.254, "share_of_its_oxygens_on_Si": 0.47, "share_of_its_oxygens_on_Hf": 0.57}}, "Si_O_Si_bridges": 42, "oxygens_on_one_Si": 12, "O_O_bonds": 0}, "structure_from_the_learned_potentials": {"cell_angstrom": [10.5, 10.5, 29.0], "elements": "O O O Si O Si O Si O O O Si Si O Si O Si O O Si O O O Si Si O O O Si Si O Si O Si O Si O Si O Si O O Si O Si O O O O Si O O O O O O O O O O Si O Si O Si O O O O O Si O Hf Hf O Hf O O O O O O Hf O Hf Hf O Hf O Hf O O O O O Hf Hf Hf O O Hf O Hf O O O O Hf Hf O O O Hf O O O Hf O O Hf O O O Hf O O O O O O Hf O Hf O O O Hf O O Hf O O Hf O O O O W Y O W O O Y O Y O O O O Y Y O O O O Y", "tags": "11101001101000111110100100000011100101010110010010110101001111001000111022211212212212111122111211121212112121212212112221222121211121221212122111111111111111111111111", "positions_angstrom": [[2.595, 5.958, 9.82], [4.864, 2.801, 13.565], [4.643, 0.324, 9.674], [3.048, 6.274, 8.282], [5.694, 5.596, 9.535], [3.704, 4.766, 5.817], [3.866, 1.414, 7.328], [3.564, 9.096, 15.762], [10.264, 10.254, 9.7], [5.513, 8.206, 5.202], [6.819, 4.632, 13.952], [8.765, 9.824, 6.135], [5.03, 0.634, 8.144], [2.208, 0.648, 5.379], [3.504, 0.232, 10.816], [7.072, 6.243, 11.601], [5.636, 7.099, 8.85], [7.26, 1.909, 13.156], [8.383, 1.567, 9.693], [8.962, 6.721, 6.326], [8.919, 7.966, 10.879], [8.94, 5.704, 7.606], [10.147, 10.12, 5.291], [2.338, 4.799, 10.93], [7.987, 1.631, 8.122], [7.657, 6.452, 5.356], [0.04, 3.918, 8.763], [5.44, 9.821, 7.253], [5.764, 9.775, 5.646], [8.961, 4.293, 8.403], [4.19, 8.661, 14.274], [6.408, 3.249, 13.122], [0.162, 2.17, 10.794], [3.611, 1.467, 5.727], [2.461, 5.691, 5.214], [7.369, 7.843, 11.185], [8.666, 0.412, 7.325], [9.571, 0.988, 10.584], [1.766, 6.825, 7.461], [1.099, 0.073, 8.8], [6.324, 6.992, 7.4], [8.09, 4.5, 9.752], [3.495, 2.873, 12.695], [6.371, 1.542, 8.195], [6.106, 6.777, 5.794], [9.321, 0.259, 11.969], [8.414, 3.063, 7.473], [5.112, 5.533, 5.391], [3.661, 9.573, 11.894], [1.471, 6.856, 5.852], [6.421, 8.098, 9.857], [2.184, 10.234, 9.961], [4.819, 0.511, 5.051], [3.378, 1.611, 11.648], [8.879, 8.308, 6.731], [3.54, 4.299, 11.915], [3.632, 4.993, 7.438], [3.628, 3.132, 5.405], [1.025, 4.989, 11.85], [2.278, 3.474, 9.952], [3.322, 8.326, 12.887], [6.862, 8.622, 12.526], [1.202, 9.896, 5.797], [1.726, 8.403, 5.318], [6.777, 4.97, 10.584], [1.096, 9.805, 7.402], [4.09, 7.516, 8.481], [7.354, 10.024, 5.318], [6.296, 3.781, 11.543], [1.149, 1.635, 8.424], [0.92, 2.825, 9.495], [10.402, 6.494, 5.584], [4.292, 9.283, 23.515], [9.548, 9.278, 23.528], [5.438, 0.53, 23.949], [3.358, 9.382, 19.856], [7.687, 3.394, 16.047], [0.512, 2.278, 22.131], [1.874, 7.56, 20.312], [5.764, 5.782, 22.13], [5.434, 4.032, 23.945], [9.468, 5.907, 14.76], [4.288, 5.779, 23.515], [8.294, 2.278, 21.944], [6.373, 0.515, 17.243], [1.629, 0.53, 22.413], [7.136, 3.977, 20.311], [0.586, 7.774, 18.647], [4.444, 0.562, 19.504], [8.109, 5.73, 19.748], [0.515, 9.279, 22.132], [8.29, 5.781, 21.944], [2.405, 4.114, 16.554], [10.274, 2.039, 19.347], [7.71, 0.601, 15.699], [1.624, 7.528, 22.409], [7.813, 5.38, 15.776], [3.405, 2.304, 19.835], [4.338, 7.632, 19.542], [2.998, 0.534, 23.888], [0.801, 0.528, 18.504], [0.191, 7.524, 23.943], [3.208, 5.842, 19.681], [5.434, 7.53, 23.946], [7.782, 1.768, 17.995], [1.935, 0.557, 20.32], [8.252, 0.53, 23.906], [0.294, 7.538, 14.924], [4.289, 2.279, 23.517], [7.494, 0.542, 20.336], [3.037, 5.776, 21.926], [1.814, 3.959, 20.261], [1.626, 4.028, 22.41], [3.043, 9.29, 21.928], [2.295, 2.843, 13.806], [5.769, 9.282, 22.136], [8.347, 2.387, 19.812], [7.516, 5.862, 17.809], [2.995, 4.031, 23.884], [9.546, 2.275, 23.527], [0.509, 5.777, 22.127], [7.007, 7.485, 20.259], [8.249, 7.53, 23.901], [6.88, 4.03, 22.426], [0.191, 4.027, 23.945], [4.86, 9.242, 16.747], [3.042, 2.277, 21.927], [10.14, 3.49, 16.806], [2.995, 7.532, 23.878], [10.019, 9.632, 19.134], [8.207, 9.146, 19.828], [2.168, 2.146, 18.153], [9.544, 5.776, 23.526], [4.965, 1.709, 16.72], [8.248, 4.029, 23.9], [8.298, 9.287, 21.945], [0.736, 3.854, 18.519], [0.196, 0.527, 23.948], [1.503, 5.848, 18.363], [6.884, 0.531, 22.43], [9.653, 8.782, 13.821], [5.768, 2.28, 22.137], [6.879, 7.531, 22.427], [9.459, 7.275, 19.656], [4.232, 5.506, 14.925], [10.402, 7.845, 16.773], [2.024, 9.33, 18.34], [9.044, 2.136, 16.088], [7.898, 10.385, 13.585], [4.231, 4.096, 19.608], [2.997, 5.762, 16.099], [9.528, 4.376, 19.394], [1.507, 5.839, 14.84], [0.036, 8.879, 11.818], [2.688, 10.426, 15.647], [5.878, 7.469, 17.776], [6.555, 6.896, 15.584], [9.694, 2.326, 14.44], [4.042, 6.051, 17.604], [1.711, 8.243, 13.188], [0.49, 4.207, 13.78], [3.09, 2.02, 15.916], [10.252, 0.889, 16.795], [4.01, 7.01, 12.341], [7.078, 9.29, 18.187], [2.598, 7.744, 16.048], [5.745, 6.683, 13.548]]}, "structure_after_r2SCAN": {"cell_angstrom": [10.5, 10.5, 29.0], "elements": "O O O Si O Si O Si O O O Si Si O Si O Si O O Si O O O Si Si O O O Si Si O Si O Si O Si O Si O Si O O Si O Si O O O O Si O O O O O O O O O O Si O Si O Si O O O O O Si O Hf Hf O Hf O O O O O O Hf O Hf Hf O Hf O Hf O O O O O Hf Hf Hf O O Hf O Hf O O O O Hf Hf O O O Hf O O O Hf O O Hf O O O Hf O O O O O O Hf O Hf O O O Hf O O Hf O O Hf O O O O W Y O W O O Y O Y O O O O Y Y O O O O Y", "tags": "11101001101000111110100100000011100101010110010010110101001111001000111022211212212212111122111211121212112121212212112221222121211121221212122111111111111111111111111", "positions_angstrom": [[2.585, 5.99, 9.828], [4.965, 2.665, 13.434], [4.687, 0.184, 9.637], [3.048, 6.274, 8.282], [5.679, 5.566, 9.502], [3.704, 4.766, 5.817], [3.866, 1.414, 7.328], [3.837, 8.958, 15.911], [10.295, 10.256, 9.606], [5.513, 8.206, 5.202], [6.936, 4.444, 13.802], [8.765, 9.824, 6.135], [5.03, 0.634, 8.144], [2.208, 0.648, 5.379], [3.548, 0.216, 10.772], [7.158, 6.17, 11.504], [5.633, 7.081, 8.841], [7.339, 1.747, 12.994], [8.401, 1.548, 9.687], [8.962, 6.721, 6.326], [9.027, 7.86, 10.708], [8.94, 5.704, 7.606], [10.147, 10.12, 5.291], [2.363, 4.83, 10.958], [7.987, 1.631, 8.122], [7.657, 6.452, 5.356], [0.04, 3.918, 8.763], [5.44, 9.821, 7.253], [5.764, 9.775, 5.646], [8.961, 4.293, 8.403], [4.361, 8.739, 14.319], [6.518, 3.094, 12.963], [0.188, 2.132, 10.769], [3.611, 1.467, 5.727], [2.461, 5.691, 5.214], [7.49, 7.768, 11.067], [8.666, 0.412, 7.325], [9.606, 0.943, 10.538], [1.766, 6.825, 7.461], [1.153, 0.088, 8.783], [6.324, 6.992, 7.4], [8.096, 4.46, 9.732], [3.613, 2.855, 12.519], [6.371, 1.542, 8.195], [6.106, 6.777, 5.794], [9.398, 0.096, 11.852], [8.414, 3.063, 7.473], [5.112, 5.533, 5.391], [3.67, 9.732, 12.014], [1.471, 6.856, 5.852], [6.476, 8.061, 9.806], [2.216, 10.182, 9.954], [4.819, 0.511, 5.051], [3.507, 1.695, 11.384], [8.879, 8.308, 6.731], [3.65, 4.334, 11.855], [3.632, 4.993, 7.438], [3.628, 3.132, 5.405], [1.12, 4.96, 11.961], [2.275, 3.528, 9.955], [3.483, 8.399, 12.936], [7.0, 8.537, 12.409], [1.202, 9.896, 5.797], [1.726, 8.403, 5.318], [6.768, 4.91, 10.519], [1.096, 9.805, 7.402], [4.09, 7.516, 8.481], [7.354, 10.024, 5.318], [6.303, 3.676, 11.422], [1.242, 1.652, 8.434], [0.941, 2.841, 9.498], [10.402, 6.494, 5.584], [5.12, 8.989, 23.019], [10.377, 8.984, 23.031], [6.266, 0.236, 23.453], [4.195, 9.104, 19.37], [8.467, 3.22, 15.607], [1.34, 1.984, 21.634], [2.617, 7.213, 19.835], [6.592, 5.488, 21.634], [6.263, 3.739, 23.448], [9.71, 5.698, 14.451], [5.116, 5.485, 23.018], [9.122, 1.984, 21.448], [6.873, 0.386, 17.447], [2.458, 0.236, 21.916], [7.96, 3.699, 19.856], [1.325, 7.488, 18.188], [5.368, 0.345, 19.017], [8.874, 5.451, 19.272], [1.343, 8.986, 21.636], [9.118, 5.488, 21.447], [3.046, 3.826, 16.251], [11.122, 1.746, 18.78], [8.144, 0.358, 15.573], [2.452, 7.235, 21.912], [8.09, 5.162, 15.428], [4.155, 2.08, 19.363], [5.095, 7.306, 19.276], [3.826, 0.241, 23.392], [1.654, 0.205, 17.85], [1.02, 7.23, 23.446], [3.93, 5.518, 19.241], [6.262, 7.236, 23.45], [8.403, 1.709, 17.644], [2.812, 0.262, 19.802], [9.081, 0.236, 23.41], [0.488, 7.313, 14.624], [5.117, 1.985, 23.021], [8.247, 0.269, 19.789], [3.865, 5.482, 21.429], [2.603, 3.691, 19.726], [2.454, 3.734, 21.914], [3.871, 8.997, 21.431], [2.469, 2.645, 13.638], [6.598, 8.989, 21.639], [9.245, 2.171, 19.364], [8.063, 5.588, 17.428], [3.823, 3.737, 23.387], [10.374, 1.982, 23.031], [1.338, 5.483, 21.631], [7.796, 7.222, 19.769], [9.077, 7.237, 23.404], [7.708, 3.737, 21.93], [1.019, 3.733, 23.448], [5.165, 9.015, 16.868], [3.87, 1.984, 21.43], [10.967, 3.072, 16.158], [3.823, 7.238, 23.382], [10.864, 9.384, 18.713], [9.033, 8.875, 19.324], [2.959, 1.87, 17.705], [10.372, 5.482, 23.03], [5.639, 1.424, 16.37], [9.076, 3.735, 23.404], [9.126, 8.994, 21.448], [1.468, 3.498, 17.896], [1.024, 0.233, 23.451], [2.166, 5.57, 17.844], [7.712, 0.237, 21.933], [9.766, 8.553, 13.589], [6.597, 1.986, 21.64], [7.707, 7.237, 21.931], [10.227, 6.99, 19.214], [4.456, 5.445, 14.568], [10.798, 7.697, 16.462], [2.797, 8.971, 17.971], [9.512, 1.686, 15.728], [8.05, 10.227, 13.485], [5.051, 3.812, 19.175], [3.367, 5.59, 15.902], [10.258, 4.08, 18.784], [1.746, 5.626, 14.857], [0.158, 8.762, 11.657], [2.953, 10.334, 15.87], [6.518, 7.254, 17.507], [6.906, 6.792, 15.324], [10.017, 1.714, 14.03], [4.672, 5.806, 17.238], [1.874, 8.197, 13.184], [0.653, 3.894, 13.907], [3.795, 1.859, 15.514], [10.747, 0.509, 16.431], [4.19, 7.165, 12.25], [7.807, 9.045, 17.736], [2.974, 7.531, 15.994], [5.918, 6.633, 13.406]]}, "run_times": ["melt and quench of 2 cells with the learned potential PET-MAD, 64 runs (167 atoms): 2,083 to 6,681 s each on 4 vCPUs (AMD EPYC, Intel Xeon).", "r²SCAN relaxation, 128 runs (167 atoms): 107 to 625 s each on 16 vCPUs (AMD EPYC, Intel Xeon).", "HSE06 single point, 4 runs (167 atoms): 434 to 575 s each on 16 vCPUs (AMD EPYC)."]}